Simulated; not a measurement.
{"formula": "V3CSe3", "space_group": "P2_1/m", "property": "band gap", "method": {"name": "HSE06, without phonons or spin–orbit coupling", "program": "dft", "known_error": "In our tests on 44 magnetic insulators of 3d metals, HSE06 missed the measured gap, mostly an edge of absorption, by 0.7 eV on average, and was usually too wide."}, "notes": ["Whether the gap is direct is judged in the zone of the magnetic cell, which is twice as large as the crystal's primitive cell and folds its bands.", "HSE06 can open a false gap in a magnetic chalcogenide, pnictide or intermetallic compound of V, Cr, Fe, Co or Ni that is really a metal, or make a real gap far too wide: in one of our tests three times the measured one.", "The remaining notes are on the crystal's structure and ground state.", "r²SCAN can give a metal moments that are too large, or that the real one lacks, and can choose the wrong order."], "values": {"band_gap_eV": 0.1, "gap_type": "direct", "least_direct_gap_eV": 0.1}, "structure": {"cell": {"a": 6.959, "b": 3.289, "c": 10.132, "beta": 91.58}, "sites": [["V", "2e", 0.0891, 0.25, 0.4052], ["V", "2e", 0.1192, 0.25, 0.8004], ["V", "2e", 0.697, 0.25, 0.3836], ["C", "2e", 0.1101, 0.25, 0.607], ["Se", "2e", 0.1254, 0.25, 0.1476], ["Se", "2e", 0.6234, 0.25, 0.6179], ["Se", "2e", 0.6335, 0.25, 0.1424]], "relaxed_in": "r²SCAN", "starting_structure": "a calculated one from the Alexandria database"}, "ground_state": {"method": "r²SCAN", "program": "dft", "energy_above_hull_meV_per_atom": 157, "band_gap_eV": 0.0, "magnetic_order": "antiferromagnetic"}, "run_times": {"this_property": ["HSE06 single point with band energies, 4 runs (28 atoms, 32 k-points, spin-polarised): from 2.4 min (bands at 5 k-points) to 6.8 min (bands at 7 k-points) on 32 vCPUs, summing to 18 min.", "PBEsol+U single point, 6 runs (28 atoms, 15 k-points, spin-polarised): 25 to 40 s each on 4 vCPUs (AMD EPYC), summing to 3.3 min.", "PBEsol+U search for the lowest filling of the orbitals (28 atoms, 15 k-points, spin-polarised, light settings): 12 min on 16 vCPUs (Intel Xeon).", "PBEsol+U single point, 2 runs (28 atoms, 15 k-points, spin-polarised): 3.2 to 3.4 min each on 4 vCPUs (AMD EPYC).", "Together these used 13 vCPU-hours."]}}